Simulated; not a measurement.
{"formula": "CaHAt", "space_group": "P4/nmm", "property": "relaxed structure and formation energy", "method": {"name": "r²SCAN+rVV10", "program": "our DFT code", "known_error": "On layered crystals in our tests, it missed measured formation enthalpies by 0.08 eV per atom and volumes by 1.9% on average."}, "notes": ["A learned potential took the relaxation's first steps, and DFT finished it. No distortion of lower symmetry was looked for, except any that an order of spins or orbitals brings, so the crystal may be unstable against one.", "The values with spin–orbit coupling rest on a further run, with no atom moved. All the others leave it out. In our tests on six compounds, our DFT code and VASP differed by 0.01 eV per atom on average in the coupling's effect on the formation energy.", "The hull is built from a list of measured and predicted phases of these elements, in the same method. Most of those were relaxed by a learned potential and then loosely by DFT, which in a few left the potential's cell as it was.", "The formation energy leaves out zero-point energy, which matters with so much hydrogen.", "Our list of phases has no other structure of this formula, so none was compared.", "Nearly all the compounds of At from which the hull is built are copies of like elements' compounds, so a missing competing phase is likelier than usual.", "Spin–orbit coupling, left out unless a result names it, is strong in At. In our r²SCAN tests it raised four astatides' formation energies by 0.2 eV per At atom, lowered KAtF₄'s by as much, and narrowed the astatides' gaps by up to 0.9 eV.", "Astatine has no stable isotope, so this crystal is radioactive.", "The gap in r²SCAN+rVV10 is typically 20 to 30% too narrow, by our tests.", "With spin–orbit coupling a gap in r²SCAN+rVV10 is usually too narrow, so it needn't be nearer the real one than the gap without."], "values": {"formation_energy_eV_per_atom": -1.164, "energy_above_hull_meV_per_atom": 0, "band_gap_eV": 3.17, "gap_is_direct": false, "least_direct_gap_eV": 3.71, "density_g_per_cm3": 5.58, "volume_Å3_per_atom": 24.91, "magnetic_order": "none", "formation_energy_with_spin_orbit_eV_per_atom": -1.09, "band_gap_with_spin_orbit_eV": 2.44, "least_direct_gap_with_spin_orbit_eV": 3.0, "dimensions_of_bonding": 2, "is_polar": false, "nearest_neighbours_Å": {"Ca–H": 2.35, "Ca–At": 3.34}, "neighbours": {"Ca": "4 H at 2.35 Å and 4 At at 3.34 Å [CaH₄At₄ square antiprism; 1 more At at 4.03 Å]", "H": "4 Ca at 2.35 Å", "At": "4 Ca at 3.34 Å"}, "shortest_distances_of_other_pairs_Å": {"Ca–Ca": 3.71}, "lowest_mixture_of_other_formulas": [{"formula": "CaAt2", "space_group": "P-3m1", "share_of_atoms": 0.5, "formation_energy_eV_per_atom": -1.583, "structure_is_by_analogy": true}, {"formula": "CaH2", "space_group": "Pnma", "share_of_atoms": 0.5, "formation_energy_eV_per_atom": -0.697, "structure_is_from": "the Materials Project"}], "energy_above_that_mixture_meV_per_atom": -24}, "structure": {"origin_choice": 2, "cell": {"a": 4.073, "c": 9.009}, "sites": [["Ca", "2c", 0.25, 0.25, 0.1299], ["H", "2a", 0.75, 0.25, 0], ["At", "2c", 0.25, 0.25, 0.6829]], "relaxed_in": "r²SCAN+rVV10", "before_relaxation": {"source": "a guess, made by putting other elements into another crystal's structure, with its cell estimated from like compounds, by learned potentials and a fit to DFT's volumes", "space_group": "P4/nmm", "origin_choice": 2, "cell": {"a": 4.087, "c": 9.366}, "sites": [["Ca", "2c", 0.25, 0.25, 0.1246], ["H", "2a", 0.75, 0.25, 0], ["At", "2c", 0.25, 0.25, 0.6867]]}}, "notes_on_the_results": {"notes": ["Through its 4 H, Ca shares edges with 4 Ca, and corners with 4 Ca (Ca–H–Ca 120°). That count leaves out At.", "The strongest bonds, judged by their lengths, form layers, and the shortest contact between those is At–At at 4.38 Å.", "The formation energy is relative to fcc Ca, H₂ molecules and solid At₂ (a calculated form, as the solid has never been made).", "The relaxed crystal is itself among the listed phases, one built by analogy with a form of CaHI.", "No moments survive from a start with parallel spins.", "The band gap is indirect, from Z to M. The least direct gap lies at Z."]}, "run_times": {"relaxation_and_ground_state": ["The learned potential PET-MAD, first guess at the structure, which DFT may not use (6 atoms): 12 s on 4 vCPUs (AMD EPYC).", "Our DFT code, r²SCAN+rVV10 single point, 2 runs (6 atoms): 14 s (75 k-points) and 34 s (64 k-points, spin-polarised) on 4 vCPUs (Intel Xeon).", "Our DFT code, r²SCAN+rVV10 relaxation, 2 runs (6 atoms): 36 s (256 k-points, 2 steps) and 3.0 min (64 k-points, 23 steps) on 4 vCPUs (Intel Xeon).", "Our DFT code, r²SCAN+rVV10 single point with band energies, 3 runs (6 atoms, 64 k-points): from 14 s (bands at 7 k-points) to 24 s (bands at 63 k-points) on 4 vCPUs (Intel Xeon), summing to 54 s.", "Our DFT code, r²SCAN+rVV10+SOC single point with band energies (6 atoms, 75 k-points, bands at 12 k-points): 65 s on 4 vCPUs (Intel Xeon).", "Our DFT code, r²SCAN+rVV10+SOC single point with band energies (6 atoms, 75 k-points, with a search for the band edges over many further k-points): 56 s on 16 vCPUs (Intel Xeon).", "Together these used 41 vCPU-minutes."]}}